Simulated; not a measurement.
{"material": "amorphous Al₅₈Si₂₉B₁₃ oxide", "family": "silicate glasses and oxynitrides", "design": {"base": "Al", "second": "B", "second_percent": 13, "third": "Si", "third_percent": 29, "fourth": null, "fourth_percent": 0, "nitrogen": 0}, "nominal_atomic_percent": {"Al": 21.93, "B": 4.91, "O": 62.19, "Si": 10.96}, "method": "One cell of this glass, which learned potentials quenched from the melt and DFT then relaxed. One cell's values scatter about the glass's. Springs kept the hot anions from pairing. So fast a quench leaves more disorder than a real glass has, and the composition may really crystallise or unmix. VASP then calculated the cells in r²SCAN+rVV10 at one k-point, without spin. A cell counts as relaxed if no force is over 0.15 eV/Å. A learned potential proposes how the ions follow a strain or a field, and directions in which it slides are pinned. That can leave one cell's modulus a fifth too high. The moduli are Voigt's averages, an upper bound. Neighbours are counted within 1.32 times the cation's usual distance to its three nearest anions, and their means are over the cations. The mean bond length averages each kind of bond's median. The formation energy is from the elements' crystals and molecules, whose runs had their own cutoff and k-meshes, with no correction. The electrons' responses are plain r²SCAN's. The spectrum is of independent electrons on a finer mesh, with the empty bands raised by HSE06's shift. Tauc's line is fitted where α is 30,000 to 200,000 per cm, and no gap is given where it ends well below the cells' lowest transitions. The index is at 633 nm, from ε∞ in a finite field, with that spectrum's dispersion.", "check_against_measurements": {"summary": "Against measurements on dense films and bulk glasses of oxides and oxynitrides, this method's mean error, and its root-mean-square error in a change, were: density 1% low and 5% (45 cases); Young's modulus 18% low and 21% (29 cases); index 1% high and 3% (34 cases); dielectric constant κ 3% low and 37% (76 cases); Tauc gap 13% low and 23% (31 cases, and 1 with no value). Over amorphous materials of all sorts, they were 1% high and 2% for 50 bond lengths, and 1% high and 13% for 53 coordination numbers. No formation energy or thermal conductivity was compared.", "properties": {"density": {"bar": "met", "least_change_taken_as_resolved": "12%"}, "Young's modulus": {"bar": "missed, with an error in a change of 21% (23% among films), against a bar of 11% and 64% for predicting no change", "least_change_taken_as_resolved": "26%"}, "refractive index": {"bar": "missed, with an error in a change of 4.1% among films, against a bar of 3.5% and 19% for predicting no change", "least_change_taken_as_resolved": "7%"}, "dielectric constant κ": {"bar": "missed, with an error in a change of 37% (45% among films), against a bar of 15% and 90% for predicting no change", "least_change_taken_as_resolved": "57%"}, "Tauc gap": {"bar": "missed, with an error in a change of 23%, against a bar of 9% and 39% for predicting no change", "least_change_taken_as_resolved": "26%"}, "mean bond length": {"bar": "missed, with an error in a change of 2.7% among films, against a bar of 2% and 22% for predicting no change", "least_change_taken_as_resolved": "4%"}, "mean coordination number": {"bar": "missed, with an error in a change of 13% (15% among films), against a bar of 10% and 69% for predicting no change", "least_change_taken_as_resolved": "17%"}}}, "atoms_in_the_cell": {"Al": 21, "B": 5, "O": 61, "Si": 11}, "density_g_per_cm3": 2.773, "youngs_modulus_gpa": 107.87, "mean_coordination": 4.162, "mean_bond_length_angstrom": 1.705, "formation_energy_ev_per_atom": -3.016, "bulk_modulus_gpa": 73.762, "shear_modulus_gpa": 42.933, "failures": [], "structure_from_the_learned_potential": {"cubic_cell_side_angstrom": 10.46, "positions_angstrom": {"Al": [[9.229, 8.486, 2.795], [4.523, 5.841, 3.24], [9.381, 7.591, 5.984], [3.783, 3.534, 8.009], [4.946, 3.423, 1.29], [2.239, 1.204, 6.954], [2.415, 0.852, 3.789], [6.627, 4.134, 9.311], [1.783, 6.117, 6.835], [3.908, 5.617, 10.411], [8.702, 7.602, 0.215], [0.352, 6.439, 3.867], [6.167, 0.56, 9.099], [6.412, 9.616, 6.118], [9.761, 5.52, 8.589], [1.109, 3.497, 8.474], [4.298, 3.001, 5.251], [1.409, 9.896, 9.47], [7.4, 7.156, 7.852], [10.013, 1.297, 2.43], [1.614, 9.246, 6.401]], "B": [[6.865, 10.155, 3.654], [6.561, 4.474, 4.238], [9.337, 4.069, 10.449], [5.228, 1.38, 3.156], [0.983, 9.249, 2.91]], "O": [[4.667, 4.29, 6.638], [8.534, 2.171, 6.501], [5.843, 8.369, 1.125], [2.037, 0.298, 5.434], [7.482, 9.039, 3.035], [4.053, 1.576, 3.868], [4.812, 9.121, 5.504], [3.665, 2.15, 6.803], [8.352, 1.816, 2.678], [4.691, 6.97, 9.71], [10.092, 4.201, 7.433], [6.631, 2.807, 8.167], [2.556, 2.6, 9.088], [7.416, 4.241, 3.225], [8.387, 4.675, 9.568], [4.708, 4.274, 9.483], [8.125, 7.063, 1.783], [7.28, 10.459, 4.863], [0.627, 7.901, 2.726], [10.042, 6.623, 10.216], [5.769, 0.145, 3.002], [3.509, 6.874, 4.222], [1.697, 8.333, 10.131], [7.307, 7.616, 9.565], [6.99, 5.019, 5.437], [6.041, 2.432, 5.487], [9.219, 7.306, 4.206], [0.604, 6.276, 5.584], [9.046, 3.704, 1.234], [10.357, 3.255, 4.97], [7.708, 0.519, 9.931], [7.474, 8.283, 6.543], [8.991, 6.631, 7.478], [10.142, 10.025, 9.157], [5.139, 6.777, 6.326], [5.14, 4.397, 4.098], [3.446, 2.595, 1.126], [5.809, 2.419, 2.496], [5.505, 9.383, 9.061], [4.789, 1.438, 9.714], [2.185, 9.793, 2.956], [2.36, 0.42, 0.058], [2.207, 5.775, 0.024], [9.087, 9.154, 0.893], [1.105, 2.036, 3.151], [2.322, 4.572, 7.606], [5.936, 6.848, 3.304], [6.626, 3.553, 0.64], [2.598, 3.52, 4.711], [4.428, 5.149, 1.604], [0.725, 2.116, 7.261], [0.847, 4.905, 3.185], [0.122, 4.059, 9.846], [10.061, 1.134, 0.724], [6.501, 0.516, 7.291], [2.105, 10.153, 7.853], [10.246, 10.023, 3.076], [2.693, 7.741, 6.458], [6.575, 5.561, 7.973], [10.455, 8.892, 6.192], [0.92, 6.5, 8.311]], "Si": [[6.927, 2.042, 6.752], [1.174, 3.545, 3.982], [9.942, 2.91, 6.464], [1.217, 6.868, 9.889], [7.649, 3.135, 2.019], [9.198, 0.073, 10.351], [3.291, 1.664, 10.287], [4.08, 7.693, 5.509], [5.703, 8.142, 9.994], [5.833, 5.353, 6.531], [6.73, 7.742, 2.309]]}}, "structure_relaxed_by_dft": {"cubic_cell_side_angstrom": 10.449, "positions_angstrom": {"Al": [[9.226, 8.476, 2.794], [4.51, 5.834, 3.236], [9.339, 7.605, 5.98], [3.783, 3.536, 8.002], [4.941, 3.429, 1.275], [2.247, 1.2, 6.946], [2.419, 0.847, 3.778], [6.627, 4.137, 9.299], [1.781, 6.115, 6.825], [3.897, 5.609, 10.4], [8.688, 7.577, 0.221], [0.337, 6.421, 3.867], [6.156, 0.558, 9.09], [6.406, 9.615, 6.114], [9.749, 5.514, 8.571], [1.115, 3.498, 8.468], [4.299, 3.005, 5.242], [1.397, 9.889, 9.459], [7.389, 7.153, 7.846], [9.999, 1.29, 2.433], [1.603, 9.241, 6.39]], "B": [[6.867, 10.15, 3.645], [6.562, 4.477, 4.233], [9.327, 4.06, 10.443], [5.231, 1.385, 3.145], [0.999, 9.23, 2.892]], "O": [[4.663, 4.287, 6.634], [8.535, 2.145, 6.502], [5.845, 8.349, 1.133], [2.038, 0.295, 5.423], [7.483, 9.024, 3.036], [4.056, 1.575, 3.862], [4.809, 9.123, 5.496], [3.669, 2.151, 6.795], [8.336, 1.796, 2.684], [4.687, 6.956, 9.7], [10.083, 4.196, 7.419], [6.623, 2.812, 8.153], [2.562, 2.606, 9.078], [7.419, 4.241, 3.222], [8.378, 4.68, 9.561], [4.703, 4.266, 9.479], [8.121, 7.041, 1.789], [7.274, 0.004, 4.861], [0.63, 7.877, 2.723], [10.029, 6.609, 10.201], [5.776, 0.151, 2.984], [3.5, 6.873, 4.214], [1.687, 8.331, 10.131], [7.296, 7.604, 9.562], [6.988, 5.022, 5.437], [6.042, 2.432, 5.472], [9.205, 7.299, 4.209], [0.616, 6.252, 5.571], [9.035, 3.689, 1.24], [10.352, 3.24, 4.961], [7.688, 0.522, 9.933], [7.47, 8.281, 6.535], [8.978, 6.626, 7.464], [10.122, 10.016, 9.138], [5.131, 6.778, 6.321], [5.134, 4.398, 4.097], [3.442, 2.592, 1.143], [5.813, 2.43, 2.487], [5.497, 9.371, 9.05], [4.783, 1.432, 9.718], [2.203, 9.777, 2.939], [2.325, 0.439, 0.06], [2.198, 5.764, 0.021], [9.073, 9.134, 0.888], [1.105, 2.024, 3.145], [2.324, 4.579, 7.602], [5.932, 6.833, 3.319], [6.62, 3.562, 0.632], [2.6, 3.517, 4.7], [4.428, 5.149, 1.599], [0.737, 2.114, 7.256], [0.832, 4.893, 3.166], [0.121, 4.045, 9.834], [10.046, 1.128, 0.726], [6.495, 0.516, 7.289], [2.098, 10.141, 7.844], [10.247, 10.006, 3.062], [2.686, 7.742, 6.453], [6.562, 5.562, 7.974], [10.434, 8.89, 6.18], [0.919, 6.505, 8.297]], "Si": [[6.924, 2.038, 6.743], [1.175, 3.537, 3.968], [9.937, 2.898, 6.458], [1.212, 6.864, 9.879], [7.63, 3.121, 2.024], [9.179, 0.067, 10.341], [3.28, 1.67, 10.285], [4.072, 7.695, 5.501], [5.695, 8.132, 9.991], [5.826, 5.354, 6.528], [6.729, 7.724, 2.322]]}}, "run_times": ["melt and quench on the learned potential PET-MAD-S 1.6 (with VASP's single points, to correct its pressure), 6 runs (98 to 103 atoms): 5,914 to 6,468 s each on 4 vCPUs (AMD EPYC).", "r²SCAN+rVV10 relaxation in VASP, 6 runs (98 to 103 atoms): 187 to 350 s each on 16 vCPUs (AMD EPYC, Intel Xeon).", "r²SCAN response to a field in VASP, 4 runs (98 to 103 atoms): 509 to 1,996 s each on 16 vCPUs (AMD EPYC, Intel Xeon).", "r²SCAN response to a field in VASP (again, by damped steps, as the Born charges had missed their sum rule) (98 atoms): 1,725 s on 16 vCPUs (AMD EPYC).", "r²SCAN+rVV10 force constants in VASP, 4 runs (98 to 103 atoms): 390 to 601 s each on 16 vCPUs (AMD EPYC, Intel Xeon).", "r²SCAN+rVV10 elastic constants in VASP, 5 runs (98 to 103 atoms): 752 to 2,762 s each on 16 vCPUs (AMD EPYC, Intel Xeon).", "HSE06 levels in VASP, 4 runs (98 to 103 atoms): 95 to 127 s each on 16 vCPUs (AMD EPYC, Intel Xeon).", "r²SCAN optical spectrum in VASP, 4 runs (98 to 103 atoms): 348 to 557 s each on 16 vCPUs (AMD EPYC, Intel Xeon).", "r²SCAN+rVV10 elastic constants in VASP, with no result: 677 s on 16 vCPUs (AMD EPYC)."]}